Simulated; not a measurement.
{"formula": "W2O2(PO4)(P2O7)", "space_group": "P-1", "property": "band gap and magnetic moments under pressure", "method": {"name": "r²SCAN+U (U = 3 eV on W), from cells of slightly less and more volume with the shape and atoms relaxed, at 0 K", "program": "dft", "known_error": "In our tests of r²SCAN on nine mostly stiff crystals without moments, the gap's dE/d ln V was on average 1.0 eV from the measured one and its dE/dP 7 meV per GPa, though a soft crystal's error per GPa can be many times that, and those tests say nothing of a magnet's slopes."}, "notes": ["The slopes leave out spin–orbit coupling, which can change them.", "The remaining notes are on the crystal's structure and ground state.", "The gap in r²SCAN+U may be too narrow, but a U on Mo or W can also open a gap in a crystal that is really a metal.", "The magnetic orders were compared without spin–orbit coupling, which is strong on W, and can change which is lowest.", "r²SCAN+U can choose the wrong magnetic order, or give one to a crystal that really has none.", "A U can give moments to a compound with one d electron that really has none, as it does the metal SrVO₃, and VO₂, whose ions really pair."], "caution": "The crystal's structure or ground state is in some doubt; see the notes after the results.", "values": {"gap_slope_with_pressure_meV_per_GPa": null, "gap_slope_with_log_volume_eV": null, "least_direct_gap_slope_with_log_volume_eV": null, "log_moment_slope_with_log_volume": null, "hydrostatic_bulk_modulus_GPa": null}, "structure": {"cell": {"a": 6.346, "b": 6.907, "c": 12.419, "alpha": 81.45, "beta": 87.1, "gamma": 76.13}, "sites": [["W", "2i", 0.1951, 0.1723, 0.1278], ["W", "2i", 0.2389, 0.1868, 0.6218], ["P", "2i", 0.1347, 0.3782, 0.354], ["P", "2i", 0.2614, 0.9912, 0.8785], ["P", "2i", 0.279, 0.7436, 0.3141], ["O", "2i", 0.0812, 0.8098, 0.3857], ["O", "2i", 0.0943, 0.5019, 0.6395], ["O", "2i", 0.1036, 0.8534, 0.875], ["O", "2i", 0.1614, 0.2135, 0.2784], ["O", "2i", 0.1442, 0.4206, 0.081], ["O", "2i", 0.2182, 0.1691, 0.7899], ["O", "2i", 0.2379, 0.2786, 0.4606], ["O", "2i", 0.237, 0.0645, 0.9901], ["O", "2i", 0.2713, 0.8669, 0.2021], ["O", "2i", 0.2833, 0.5191, 0.2936], ["O", "2i", 0.3297, 0.9354, 0.626], ["O", "2i", 0.4814, 0.7282, 0.3767], ["O", "2i", 0.4916, 0.8559, 0.8712]], "relaxed_in": "r²SCAN+U (U = 3 eV on W)", "starting_structure": "a calculated one from the Alexandria database"}, "ground_state": {"method": "r²SCAN+U", "program": "dft", "energy_above_hull_meV_per_atom": 1, "band_gap_eV": 1.09, "band_gap_with_spin_orbit_eV": 1.06, "magnetic_order": "ferromagnetic", "kind_of_order_is_decided_in_this_method": false}, "notes_on_the_results": {"notes": ["Under pressure the structure rearranges, with atoms moving by up to 0.14 Å, so the numbers that follow may be far off, and don't count as results. With 2% less and more volume (steps of 0.02 in ln V), and the shape and atoms relaxed, in the same magnetic order, the pressure changes by +0.49 and −0.54 GPa, which is a bulk modulus of 25.7 GPa. Each 1% of volume changes a by 0.08%, b by 0.98% and c by −0.17%, and the angles too. The r²SCAN+U gap changes by −6 meV when squeezed and by +5 meV when stretched, so dE/d ln V is 0.28 eV and dE/dP is −11.1 meV per GPa. The least direct gap changes by +4 meV when squeezed and by −5 meV when stretched, so its dE/d ln V is −0.22 eV and its dE/dP is 8.6 meV per GPa. The integral of the spin density's size, which is 0.07 μB per atom, changes by −0.13% when squeezed and by +0.16% when stretched, so d ln m/d ln V is 0.07. The net moment doesn't change.", "The remaining notes are on the crystal's structure and ground state.", "The magnetic order is undecided, since the lowest states are too close to rank with confidence.", "The gap depends on the order: in r²SCAN+U and on the same k-points, another state, with opposed spins and no net moment, has a gap that is 0.13 eV wider."]}, "run_times": {"this_property": ["r²SCAN+U relaxation in a fixed cell, 9 runs (36 atoms, 90 k-points, spin-polarised): from 2.2 min (5 steps) to 4.8 min (9 steps) on 16 vCPUs (AMD EPYC), summing to 35 min.", "r²SCAN+U single point with band energies, 3 runs (36 atoms, 90 k-points, spin-polarised): from 59 s (bands at 41 k-points) to 72 s (bands at 66 k-points) on 16 vCPUs (AMD EPYC), summing to 3.3 min.", "Together these used 10 vCPU-hours."]}}